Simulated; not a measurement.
{"formula": "Ca2AgPuO6", "space_group": "C2/m", "property": "magnetic ground state among collinear orders", "method": {"name": "r²SCAN", "program": "dft", "known_error": "On compounds of Ce, Yb and the actinides in our tests, it told rightly whether a magnet has a net moment or is an antiferromagnet in 29 of 41, and gave moments to 30 of 43 that have no magnetic order."}, "notes": ["The moments are spins alone, and a site's is that within a sphere whose radius is about 0.4 of its atom's shortest bond.", "A label such as O1 counts that element's sites, in the structure's order.", "The values with spin–orbit coupling rest on a further run, with no atom moved and the spins started along c. All the others leave it out. A small change in an actinide's spin doesn't show that the coupling matters little.", "A partly filled 5f shell has several states in r²SCAN, and a calculation can end in one that is up to 0.1 eV per atom above the lowest, with another gap and another ranking of the magnetic orders.", "The moments on plutonium are the spins alone, without the orbital moment, which opposes the spin and is usually as large or larger. The real moments on plutonium, and their order, may be quite different, or they may vanish.", "r²SCAN puts the filled 5f levels of plutonium too high and the empty ones too low, so the real gap may be much wider than r²SCAN's, as it was by 1.5 to 2 eV in our tests of three dioxides.", "With spin–orbit coupling a gap in r²SCAN is usually too narrow, so it needn't be nearer the real one than the gap without."], "caution": "Some of these results are doubtful; see the notes after them.", "structure": {"cell": {"a": 10.479, "b": 5.748, "c": 5.684, "beta": 122.05}, "sites": [["Ag", "2a", 0, 0, 0], ["Ca", "4i", 0.25, 0, 0.7043], ["Pu", "2d", 0, 0.5, 0.5], ["O", "4i", 0.3051, 0, 0.1524], ["O", "8j", 0.0845, 0.2587, 0.3552]], "relaxed_in": "r²SCAN", "starting_structure": "a calculated one from the Alexandria database"}, "values": {"magnetic_order": "antiferromagnetic", "kind_of_order_is_decided_in_this_method": true, "net_moment_μB_per_formula_unit": 0.0, "site_moments_μB": {"Pu": [1.21, -1.21], "O1": [0.06, -0.06], "O2": [0.06, -0.06]}, "with_spin_orbit": {"sizes_of_spin_moments_μB": {"Pu": 1.09}}, "without_it_on_the_same_k_points": {"sizes_of_spin_moments_μB": {"Pu": 1.21}}, "list_of_orders": [{"order": "the ground state's order (spins opposed in all of the Pu–Pu pairs at 5.68 Å, all at 5.75 Å and half at 5.98 Å)", "energy_meV_per_magnetic_atom": -4.9}, {"order": "spins opposed in none of the Pu–Pu pairs at 5.68 Å, all at 5.75 Å and half at 5.98 Å", "energy_meV_per_magnetic_atom": -4.6}, {"order": "spins opposed in all of the Pu–Pu pairs at 5.68 Å, none at 5.75 Å and all at 5.98 Å", "energy_meV_per_magnetic_atom": -2.7}, {"order": "spins opposed in all of the Pu–Pu pairs at 5.68 Å, none at 5.75 Å and none at 5.98 Å", "energy_meV_per_magnetic_atom": -2.7}, {"order": "parallel spins", "energy_meV_per_magnetic_atom": 0}]}, "ground_state": {"method": "r²SCAN", "program": "dft", "energy_above_hull_meV_per_atom": 58}, "notes_on_the_results": {"notes": ["By their coarse meshes of k-points, the list's energies can be several meV off.", "Spins are opposed in all of the Pu–Pu pairs at 5.68 Å and in all at 5.75 Å. The spins form alternating (1 1 −1) layers, 4.0 Å apart.", "This is the lowest state found from seven collinear starts. The list's distances and energies, per Pu, are from rougher runs with fewer k-points, on the structure relaxed from parallel spins. With the full k-points, and relaxed only where that promised a gain, this state lies 4.9 meV per Pu below parallel spins. Relaxing this order promised next to no gain, so its structure is the one to which the parallel start relaxed. The list leaves out further states, from −0.1 up."]}}